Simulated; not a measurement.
{"formula": "Sr3LaTa3O12", "space_group": "R3m", "property": "electric field gradients and quadrupole couplings", "method": {"name": "r²SCAN", "program": "dft", "known_error": "In our tests on 74 crystals, 83 quadrupole couplings of various elements lay typically 10% from the measured ones, and within 25% four times in five, though small ones can be far off."}, "notes": ["The gradients are for atoms at rest. Vzz is the tensor's principal value of largest size. A coupling is the size of eQVzz/h, for the isotope's tabulated quadrupole moment Q (Stone, IAEA, INDC(NDS)-0833, 2021). A site's number counts its element's sites in the structure's order.", "Spin–orbit coupling is left out, which can move the gradients at and beside Ta. In our tests it moved some heavy elements' by next to nothing, and Bi's in Bi₂Se₃ by over half.", "The remaining notes are on the crystal's structure and ground state.", "In a wide-gap oxide of Ti, V, Nb, Ta, Mo or W, the gap in r²SCAN is typically 0 to 15% below the measured edge of absorption, by our tests.", "With spin–orbit coupling a gap in r²SCAN is usually too narrow, so it needn't be nearer the real one than the gap without."], "caution": "Some of these results are doubtful; see the notes after them.", "structure": {"cell": {"a": 5.638, "c": 27.169}, "sites": [["Sr", "3a", 0, 0, 0], ["Sr", "3a", 0, 0, 0.1495], ["Sr", "3a", 0, 0, 0.5722], ["La", "3a", 0, 0, 0.4277], ["Ta", "3a", 0, 0, 0.2852], ["Ta", "3a", 0, 0, 0.7091], ["Ta", "3a", 0, 0, 0.8616], ["O", "9b", 0.1628, 0.8372, 0.4951], ["O", "9b", 0.1663, 0.8337, 0.9103], ["O", "9b", 0.1666, 0.8334, 0.3261], ["O", "9b", 0.1693, 0.8307, 0.7418]], "relaxed_in": "r²SCAN", "starting_structure": "a calculated one from the Materials Project"}, "values": {"sites": {"Sr1": {"Vzz_1e21_V_per_m2": -3.09, "asymmetry": 0.0, "isotope": "87Sr", "quadrupole_coupling_size_MHz": 22.8, "highest_NQR_line_MHz": 3.8}, "Sr2": {"Vzz_1e21_V_per_m2": -1.93, "asymmetry": 0.0, "isotope": "87Sr", "quadrupole_coupling_size_MHz": 14.2, "highest_NQR_line_MHz": 2.37}, "Sr3": {"Vzz_1e21_V_per_m2": -2.81, "asymmetry": 0.0, "isotope": "87Sr", "quadrupole_coupling_size_MHz": 20.7, "highest_NQR_line_MHz": 3.45}, "La": {"Vzz_1e21_V_per_m2": -4.14, "asymmetry": 0.0, "Vzz_axis": "along c", "isotope": "139La", "quadrupole_coupling_size_MHz": 20.6, "highest_NQR_line_MHz": 4.41}, "Ta1": {"Vzz_1e21_V_per_m2": 4.6, "asymmetry": 0.0, "isotope": "181Ta", "quadrupole_coupling_size_MHz": 353, "highest_NQR_line_MHz": 75.6}, "Ta2": {"Vzz_1e21_V_per_m2": 14.8, "asymmetry": 0.0, "isotope": "181Ta", "quadrupole_coupling_size_MHz": 1136, "highest_NQR_line_MHz": 243}, "Ta3": {"Vzz_1e21_V_per_m2": 14.4, "asymmetry": 0.0, "isotope": "181Ta", "quadrupole_coupling_size_MHz": 1102, "highest_NQR_line_MHz": 236}, "O1": {"Vzz_1e21_V_per_m2": -2.25, "asymmetry": 0.14, "isotope": "17O", "quadrupole_coupling_size_MHz": 1.39, "highest_NQR_line_MHz": 0.417}, "O2": {"Vzz_1e21_V_per_m2": 1.68, "asymmetry": 0.01, "isotope": "17O", "quadrupole_coupling_size_MHz": 1.04, "highest_NQR_line_MHz": 0.313}, "O3": {"Vzz_1e21_V_per_m2": 1.35, "asymmetry": 0.47, "isotope": "17O", "quadrupole_coupling_size_MHz": 0.833, "highest_NQR_line_MHz": 0.24}, "O4": {"Vzz_1e21_V_per_m2": 3.11, "asymmetry": 0.95, "isotope": "17O", "quadrupole_coupling_size_MHz": 1.92, "highest_NQR_line_MHz": 0.513}}}, "ground_state": {"method": "r²SCAN", "program": "dft", "energy_above_hull_meV_per_atom": 33, "magnetic_order": "none"}, "notes_on_the_results": {"notes": ["Where the asymmetry is near 1, Vzz's sign and axis say little."]}, "run_times": {"this_property": ["r²SCAN single point with electric field gradients (19 atoms, 196 k-points): 25 s on 4 vCPUs (AMD EPYC)."]}}